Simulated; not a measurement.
{"series": "Wet etching by NH₂OH, by its O, with 3 further water molecules: Si(OSiH₃)₂R–OSiH₃", "what_changes": "the group R on the centre", "about": "These values are gathered from the members' own records, and the series may have further members that aren't given here. A pair of members is compared in the methods that have both. The methods disagree on it if two put it in opposite orders, each by more than any stated margin, and it's otherwise too close to tell if one is within that margin. Signs are counted likewise. A percentage is null where the mean size is within the margin. Agreement between methods doesn't show that they're right.", "quantities": [{"quantity": "the free-energy barrier at 25 °C, in kJ/mol, as the largest rise from the separate reactants, their complex or an intermediate", "methods_and_checks": ["Each cluster is a free molecule, whose name gives the bond that breaks after a dash, or as atoms 1 and 2 of its SMILES, and one step's rate isn't a film's etch rate. The functionals' values are def2-TZVPD single points by PySCF 2.15.1, in SMD water unless another continuum is named, on B3LYP-D4's structures, which a learned potential proposed, and with B3LYP-D4's vibrations. Any CCSD(T) is Psi4 1.11's DLPNO, with MP2's correction to the basis limit and ωB97M-V's solvation. The separate reactants are the cluster alone, and the etchant with its waters, each at 1 mol/L but for water, which is pure. Every method's barrier is along the path whose top is the lowest found by ωB97M-V, though it may start from a minimum beside that path, and every method's highest free energy is on that same path, which needn't be the lowest by the other methods. These calculations missed their check against measurements. ωB97M-V's barriers are 13 kJ/mol (17%) off on average for molecules in water, and order 49 of 53 clearly different pairs rightly, but its differences are about as far off as the measured ones are large. Against films' etch rates it's 27 kJ/mol (30%) off for Si, Ge and their compounds, and 44 (54%) too low for metals' oxides. It orders only 24 of 35 clear pairs of films rightly, and wrongly makes nitride faster than silica in dilute HF, and Ge slower than Si in H₂O₂."], "members": [{"member": "Si(OSiH₃)₂(OH)–OSiH₃", "note": "Associative.", "ωB97M-V": 88.7, "PBE0-D3(BJ)": 90.4, "r²SCAN-D4": 82.9, "LC-ωPBE-D3(BJ)": 90.2, "ωB97M-V in C-PCM": 93.7}, {"member": "Si(OSiH₃)₂F–OSiH₃", "note": "Associative.", "ωB97M-V": 72.7, "PBE0-D3(BJ)": 78.3, "r²SCAN-D4": 71.1, "LC-ωPBE-D3(BJ)": 76.0, "ωB97M-V in C-PCM": 81.8}, {"member": "Si(OSiH₃)₂(CH₃)–OSiH₃", "note": "Associative.", "ωB97M-V": 97.9, "PBE0-D3(BJ)": 94.0, "r²SCAN-D4": 87.9, "LC-ωPBE-D3(BJ)": 97.5, "ωB97M-V in C-PCM": 101.6}], "agreement": {"margin": 4.0, "all methods": {"on_each_member's_sign": {"agree": 3, "disagree": 0}, "on_each_pair's_order": {"agree": 2, "disagree": 0, "too_close_to_tell": 1}}, "PBE0-D3(BJ) against ωB97M-V": {"on_each_member's_sign": {"agree": 3, "disagree": 0}, "on_each_pair's_order": {"agree": 2, "disagree": 0, "too_close_to_tell": 1}, "mean_difference": 1.13, "mean_absolute_difference_as_percent_of_the_mean_size": 4.3, "mean_absolute_difference_in_changes_between_members_as_percent_of_their_mean_size": 37.7}, "r²SCAN-D4 against ωB97M-V": {"on_each_member's_sign": {"agree": 3, "disagree": 0}, "on_each_pair's_order": {"agree": 3, "disagree": 0}, "mean_difference": -5.8, "mean_absolute_difference_as_percent_of_the_mean_size": 6.7, "mean_absolute_difference_in_changes_between_members_as_percent_of_their_mean_size": 33.3}, "LC-ωPBE-D3(BJ) against ωB97M-V": {"on_each_member's_sign": {"agree": 3, "disagree": 0}, "on_each_pair's_order": {"agree": 3, "disagree": 0}, "mean_difference": 1.47, "mean_absolute_difference_as_percent_of_the_mean_size": 2.0, "mean_absolute_difference_in_changes_between_members_as_percent_of_their_mean_size": 14.7}, "ωB97M-V in C-PCM against ωB97M-V": {"on_each_member's_sign": {"agree": 3, "disagree": 0}, "on_each_pair's_order": {"agree": 3, "disagree": 0}, "mean_difference": 5.93, "mean_absolute_difference_as_percent_of_the_mean_size": 6.9, "mean_absolute_difference_in_changes_between_members_as_percent_of_their_mean_size": 21.4}}}, {"quantity": "the path's highest free energy above the separate reactants at 25 °C, in kJ/mol", "methods_and_checks": ["Each cluster is a free molecule, whose name gives the bond that breaks after a dash, or as atoms 1 and 2 of its SMILES, and one step's rate isn't a film's etch rate. The functionals' values are def2-TZVPD single points by PySCF 2.15.1, in SMD water unless another continuum is named, on B3LYP-D4's structures, which a learned potential proposed, and with B3LYP-D4's vibrations. Any CCSD(T) is Psi4 1.11's DLPNO, with MP2's correction to the basis limit and ωB97M-V's solvation. The separate reactants are the cluster alone, and the etchant with its waters, each at 1 mol/L but for water, which is pure. Every method's barrier is along the path whose top is the lowest found by ωB97M-V, though it may start from a minimum beside that path, and every method's highest free energy is on that same path, which needn't be the lowest by the other methods. These calculations missed their check against measurements. ωB97M-V's barriers are 13 kJ/mol (17%) off on average for molecules in water, and order 49 of 53 clearly different pairs rightly, but its differences are about as far off as the measured ones are large. Against films' etch rates it's 27 kJ/mol (30%) off for Si, Ge and their compounds, and 44 (54%) too low for metals' oxides. It orders only 24 of 35 clear pairs of films rightly, and wrongly makes nitride faster than silica in dilute HF, and Ge slower than Si in H₂O₂."], "members": [{"member": "Si(OSiH₃)₂(OH)–OSiH₃", "ωB97M-V": 88.7, "PBE0-D3(BJ)": 90.4, "r²SCAN-D4": 82.9, "LC-ωPBE-D3(BJ)": 90.2, "ωB97M-V in C-PCM": 93.7}, {"member": "Si(OSiH₃)₂F–OSiH₃", "ωB97M-V": 72.7, "PBE0-D3(BJ)": 78.3, "r²SCAN-D4": 71.1, "LC-ωPBE-D3(BJ)": 76.0, "ωB97M-V in C-PCM": 81.8}, {"member": "Si(OSiH₃)₂(CH₃)–OSiH₃", "ωB97M-V": 97.9, "PBE0-D3(BJ)": 94.0, "r²SCAN-D4": 87.9, "LC-ωPBE-D3(BJ)": 97.5, "ωB97M-V in C-PCM": 101.6}], "agreement": {"margin": 4.0, "all methods": {"on_each_member's_sign": {"agree": 3, "disagree": 0}, "on_each_pair's_order": {"agree": 2, "disagree": 0, "too_close_to_tell": 1}}, "PBE0-D3(BJ) against ωB97M-V": {"on_each_member's_sign": {"agree": 3, "disagree": 0}, "on_each_pair's_order": {"agree": 2, "disagree": 0, "too_close_to_tell": 1}, "mean_difference": 1.13, "mean_absolute_difference_as_percent_of_the_mean_size": 4.3, "mean_absolute_difference_in_changes_between_members_as_percent_of_their_mean_size": 37.7}, "r²SCAN-D4 against ωB97M-V": {"on_each_member's_sign": {"agree": 3, "disagree": 0}, "on_each_pair's_order": {"agree": 3, "disagree": 0}, "mean_difference": -5.8, "mean_absolute_difference_as_percent_of_the_mean_size": 6.7, "mean_absolute_difference_in_changes_between_members_as_percent_of_their_mean_size": 33.3}, "LC-ωPBE-D3(BJ) against ωB97M-V": {"on_each_member's_sign": {"agree": 3, "disagree": 0}, "on_each_pair's_order": {"agree": 3, "disagree": 0}, "mean_difference": 1.47, "mean_absolute_difference_as_percent_of_the_mean_size": 2.0, "mean_absolute_difference_in_changes_between_members_as_percent_of_their_mean_size": 14.7}, "ωB97M-V in C-PCM against ωB97M-V": {"on_each_member's_sign": {"agree": 3, "disagree": 0}, "on_each_pair's_order": {"agree": 3, "disagree": 0}, "mean_difference": 5.93, "mean_absolute_difference_as_percent_of_the_mean_size": 6.9, "mean_absolute_difference_in_changes_between_members_as_percent_of_their_mean_size": 21.4}}}, {"quantity": "the free energy of the whole reaction with the neutral reagent, between separate molecules with no explicit water at 25 °C, in kJ/mol", "methods_and_checks": ["Each cluster is a free molecule, whose name gives the bond that breaks after a dash, or as atoms 1 and 2 of its SMILES, and one step's rate isn't a film's etch rate. The functionals' values are def2-TZVPD single points by PySCF 2.15.1, in SMD water unless another continuum is named, on B3LYP-D4's structures, which a learned potential proposed, and with B3LYP-D4's vibrations. Any CCSD(T) is Psi4 1.11's DLPNO, with MP2's correction to the basis limit and ωB97M-V's solvation. The separate reactants are the cluster alone, and the etchant with its waters, each at 1 mol/L but for water, which is pure.", "Against eight measured equilibria, ωB97M-V's net reactions are 28 kJ/mol (109%) too favourable for the four in which HF replaces a borate's OH, and 6 (47%) off on average for the rest."], "members": [{"member": "Si(OSiH₃)₂(OH)–OSiH₃", "ωB97M-V": 15.9, "PBE0-D3(BJ)": 19.5, "r²SCAN-D4": 15.3, "LC-ωPBE-D3(BJ)": 20.9, "CCSD(T)": 17.6, "ωB97M-V in C-PCM": 19.9}, {"member": "Si(OSiH₃)₂F–OSiH₃", "ωB97M-V": 19.2, "PBE0-D3(BJ)": 22.7, "r²SCAN-D4": 18.4, "LC-ωPBE-D3(BJ)": 24.5, "CCSD(T)": 20.9, "ωB97M-V in C-PCM": 22.9}, {"member": "Si(OSiH₃)₂(CH₃)–OSiH₃", "ωB97M-V": 15.4, "PBE0-D3(BJ)": 19.7, "r²SCAN-D4": 15.5, "LC-ωPBE-D3(BJ)": 20.9, "CCSD(T)": 16.9, "ωB97M-V in C-PCM": 20.2}], "agreement": {"margin": 4.0, "all methods": {"on_each_member's_sign": {"agree": 3, "disagree": 0}, "on_each_pair's_order": {"agree": 0, "disagree": 0, "too_close_to_tell": 3}}, "PBE0-D3(BJ) against ωB97M-V": {"on_each_member's_sign": {"agree": 3, "disagree": 0}, "on_each_pair's_order": {"agree": 0, "disagree": 0, "too_close_to_tell": 3}, "mean_difference": 3.8, "mean_absolute_difference_as_percent_of_the_mean_size": 22.6, "mean_absolute_difference_in_changes_between_members_as_percent_of_their_mean_size": null}, "r²SCAN-D4 against ωB97M-V": {"on_each_member's_sign": {"agree": 3, "disagree": 0}, "on_each_pair's_order": {"agree": 0, "disagree": 0, "too_close_to_tell": 3}, "mean_difference": -0.433, "mean_absolute_difference_as_percent_of_the_mean_size": 3.0, "mean_absolute_difference_in_changes_between_members_as_percent_of_their_mean_size": null}, "LC-ωPBE-D3(BJ) against ωB97M-V": {"on_each_member's_sign": {"agree": 3, "disagree": 0}, "on_each_pair's_order": {"agree": 0, "disagree": 0, "too_close_to_tell": 3}, "mean_difference": 5.27, "mean_absolute_difference_as_percent_of_the_mean_size": 31.3, "mean_absolute_difference_in_changes_between_members_as_percent_of_their_mean_size": null}, "CCSD(T) against ωB97M-V": {"on_each_member's_sign": {"agree": 3, "disagree": 0}, "on_each_pair's_order": {"agree": 0, "disagree": 0, "too_close_to_tell": 3}, "mean_difference": 1.63, "mean_absolute_difference_as_percent_of_the_mean_size": 9.7, "mean_absolute_difference_in_changes_between_members_as_percent_of_their_mean_size": null}, "ωB97M-V in C-PCM against ωB97M-V": {"on_each_member's_sign": {"agree": 3, "disagree": 0}, "on_each_pair's_order": {"agree": 0, "disagree": 0, "too_close_to_tell": 3}, "mean_difference": 4.17, "mean_absolute_difference_as_percent_of_the_mean_size": 24.8, "mean_absolute_difference_in_changes_between_members_as_percent_of_their_mean_size": null}}}]}